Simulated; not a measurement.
{"formula": "Ba2PdAu7", "space_group": "P-4m2", "property": "Bader charges", "method": {"name": "r²SCAN, with Bader's analysis of the density", "program": "our DFT code", "known_error": "In our tests on over 100 crystals, our DFT code's and VASP's mean charges of an element differed by 0.01 e in the median, and by about 0.3 e at most, in perchlorates, where our DFT code's match a calculation with all the electrons."}, "notes": ["Sites are numbered by element in the order of the structure's list, and are given only where an element's atoms differ by 0.05 e or more.", "A Bader charge is not an oxidation state: in a salt it's usually smaller, and in an alloy it also counts how the atoms share the space.", "Our own script averages the atoms' charges, and gives any maximum of the density on a bond between two like atoms of a non-metal or metalloid to those atoms.", "Electrons between the atoms, as in an electride, count as an atom's unless the density has a maximum there.", "The values leave out spin–orbit coupling."], "values": {"mean_charges_e": {"Ba": 1.41, "Pd": -0.14, "Au": -0.38}, "charges_of_unlike_sites_e": {"Au1": -0.31, "Au2": -0.25, "Au3": -0.26, "Au4": -0.45, "Au5": -0.49}, "mean_basin_volumes_Å3": {"Ba": 25.1, "Pd": 20.5, "Au": 23.6}}, "structure": {"cell": {"a": 4.414, "c": 12.12}, "sites": [["Ba", "2g", 0, 0.5, 0.2452], ["Pd", "1a", 0, 0, 0], ["Au", "1b", 0.5, 0.5, 0], ["Au", "1c", 0.5, 0.5, 0.5], ["Au", "1d", 0, 0, 0.5], ["Au", "2g", 0, 0.5, 0.642], ["Au", "2g", 0, 0.5, 0.8618]], "relaxed_in": "r²SCAN", "starting_structure": "a calculated one from the Alexandria database"}, "ground_state": {"method": "r²SCAN", "program": "our DFT code", "energy_above_hull_meV_per_atom": 65, "magnetic_order": "none"}, "repeats": [{"of": "Bader's analysis", "report": ["The program critic2 divided VASP's r²SCAN density of our DFT code's structure among the atoms by Bader's method.", "Bader charges, in e, as each element's mean: Ba +1.41, Pd −0.14 and Au −0.38.", "Where an element's atoms differ, their charges by site are: Au1 −0.31, Au2 −0.25, Au3 −0.25, Au4 −0.45 and Au5 −0.48."]}], "run_times": {"this_property": ["Our DFT code, r²SCAN single point with Bader charges (10 atoms, 384 k-points): 75 s on 4 vCPUs (Intel Xeon)."]}}